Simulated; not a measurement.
{"series": "Core levels after adsorption of iPrOH on the bare (100) faces of cubic nitrides and carbides", "what_changes": "the compound", "about": "These values are gathered from the members' own records, and the series may have further members that aren't given here. A pair of members is compared in the methods that have both. The methods disagree on it if two put it in opposite orders, each by more than any stated margin, and it's otherwise too close to tell if one is within that margin. Signs are counted likewise. A percentage is null where the mean size is within the margin. Agreement between methods doesn't show that they're right.", "quantities": [{"quantity": "O 1s binding energy from the Fermi level, in eV", "methods_and_checks": ["Plane-wave PAW DFT in VASP 6.6.1, as the difference of total energies with and without a core hole, corrected on a surface for the hole's periodic images. Each functional takes the same structure, which r²SCAN+rVV10 in our DFT code relaxed, mostly from a learned potential's proposal. Each element's binding energies are tied to one measured line, so the functionals' agreement on their size shows little, and it's their changes between members that test them. The runs have a frozen core, and on our test molecules r²SCAN's 2p shifts of Al, Si, P and S were on average 6 to 7% larger than all-electron PySCF's, by up to 0.6 eV, and some metals' were off by as large a share or more. A small shift whose initial- and final-state parts nearly cancel can be off by a larger one. A member with unlike atoms of an element gives the sort that its note names. Unless the quantity names an element, that atom can be of another element from one member to the next, as the one that binds comes first. Outside metals each face has its own zero, its vacuum level, so a change of binding energy between faces includes that of their potentials, and spectra wouldn't show it as it stands. Members can differ in their site and coverage, and their own records have the known errors."], "members": [{"member": "bare TiN(100)", "note": "1s of O in iPrOH, bonded to H and C, and to Ti of the surface; its own record has a doubt; its sort is unchecked against measurements. With a hole in every cell the work function is under 2 eV, so the species probably draws too many electrons.", "r²SCAN": 534.22, "RPBE": 534.09, "PBEsol": 534.06}, {"member": "bare cubic TaN(100), distorted", "note": "1s of O in iPrOH, bonded to H and C, and to Ta of the surface; its own record has a doubt; its sort is unchecked against measurements. Here the slab is probably too thin or too distorted, so Ta's lines may be off by 0.8 eV, which can be most of a shift, and others are less sure.", "r²SCAN": 534.4, "RPBE": 534.3, "PBEsol": 534.29}], "agreement": {"margin": 0.1, "all methods": {"on_each_member's_sign": {"agree": 2, "disagree": 0}, "on_each_pair's_order": {"agree": 1, "disagree": 0}}, "RPBE against r²SCAN": {"on_each_member's_sign": {"agree": 2, "disagree": 0}, "on_each_pair's_order": {"agree": 1, "disagree": 0}, "mean_difference": -0.115, "mean_absolute_difference_as_percent_of_the_mean_size": 0.0, "mean_absolute_difference_in_changes_between_members_as_percent_of_their_mean_size": 16.7}, "PBEsol against r²SCAN": {"on_each_member's_sign": {"agree": 2, "disagree": 0}, "on_each_pair's_order": {"agree": 1, "disagree": 0}, "mean_difference": -0.135, "mean_absolute_difference_as_percent_of_the_mean_size": 0.0, "mean_absolute_difference_in_changes_between_members_as_percent_of_their_mean_size": 27.8}}}, {"quantity": "shift from free iPrOH's O bonded to H and C, in eV", "methods_and_checks": ["Plane-wave PAW DFT in VASP 6.6.1, as the difference of total energies with and without a core hole, corrected on a surface for the hole's periodic images. Each functional takes the same structure, which r²SCAN+rVV10 in our DFT code relaxed, mostly from a learned potential's proposal. Each element's binding energies are tied to one measured line, so the functionals' agreement on their size shows little, and it's their changes between members that test them. The runs have a frozen core, and on our test molecules r²SCAN's 2p shifts of Al, Si, P and S were on average 6 to 7% larger than all-electron PySCF's, by up to 0.6 eV, and some metals' were off by as large a share or more. A small shift whose initial- and final-state parts nearly cancel can be off by a larger one. A member with unlike atoms of an element gives the sort that its note names. Unless the quantity names an element, that atom can be of another element from one member to the next, as the one that binds comes first. Outside metals each face has its own zero, its vacuum level, so a change of binding energy between faces includes that of their potentials, and spectra wouldn't show it as it stands. Members can differ in their site and coverage, and their own records have the known errors."], "members": [{"member": "bare TiN(100)", "note": "1s of O in iPrOH, bonded to H and C, and to Ti of the surface; counted from free iPrOH's O bonded to H and C; its own record has a doubt; its sort is unchecked against measurements. With a hole in every cell the work function is under 2 eV, so the species probably draws too many electrons.", "r²SCAN": -1.57, "RPBE": -1.74, "PBEsol": -1.59}, {"member": "bare cubic TaN(100), distorted", "note": "1s of O in iPrOH, bonded to H and C, and to Ta of the surface; counted from free iPrOH's O bonded to H and C; its own record has a doubt; its sort is unchecked against measurements. Here the slab is probably too thin or too distorted, so Ta's lines may be off by 0.8 eV, which can be most of a shift, and others are less sure.", "r²SCAN": -0.82, "RPBE": -0.97, "PBEsol": -0.79}], "agreement": {"margin": 0.1, "all methods": {"on_each_member's_sign": {"agree": 2, "disagree": 0}, "on_each_pair's_order": {"agree": 1, "disagree": 0}}, "RPBE against r²SCAN": {"on_each_member's_sign": {"agree": 2, "disagree": 0}, "on_each_pair's_order": {"agree": 1, "disagree": 0}, "mean_difference": -0.16, "mean_absolute_difference_as_percent_of_the_mean_size": 13.4, "mean_absolute_difference_in_changes_between_members_as_percent_of_their_mean_size": 2.7}, "PBEsol against r²SCAN": {"on_each_member's_sign": {"agree": 2, "disagree": 0}, "on_each_pair's_order": {"agree": 1, "disagree": 0}, "mean_difference": 0.005, "mean_absolute_difference_as_percent_of_the_mean_size": 2.1, "mean_absolute_difference_in_changes_between_members_as_percent_of_their_mean_size": 6.7}}}, {"quantity": "C 1s binding energy from the Fermi level, in eV", "methods_and_checks": ["Plane-wave PAW DFT in VASP 6.6.1, as the difference of total energies with and without a core hole, corrected on a surface for the hole's periodic images. Each functional takes the same structure, which r²SCAN+rVV10 in our DFT code relaxed, mostly from a learned potential's proposal. Each element's binding energies are tied to one measured line, so the functionals' agreement on their size shows little, and it's their changes between members that test them. The runs have a frozen core, and on our test molecules r²SCAN's 2p shifts of Al, Si, P and S were on average 6 to 7% larger than all-electron PySCF's, by up to 0.6 eV, and some metals' were off by as large a share or more. A small shift whose initial- and final-state parts nearly cancel can be off by a larger one. A member with unlike atoms of an element gives the sort that its note names. Unless the quantity names an element, that atom can be of another element from one member to the next, as the one that binds comes first. Outside metals each face has its own zero, its vacuum level, so a change of binding energy between faces includes that of their potentials, and spectra wouldn't show it as it stands. Members can differ in their site and coverage, and their own records have the known errors."], "members": [{"member": "bare TiN(100)", "note": "1s of C in iPrOH, bonded to H, O and 2 C; its own record has a doubt; its sort is unchecked against measurements. With a hole in every cell the work function is under 2 eV, so the species probably draws too many electrons.", "r²SCAN": 288.08, "RPBE": 287.93, "PBEsol": 287.88}, {"member": "bare cubic TaN(100), distorted", "note": "1s of C in iPrOH, bonded to H, O and 2 C; its own record has a doubt; its sort is unchecked against measurements. Here the slab is probably too thin or too distorted, so Ta's lines may be off by 0.8 eV, which can be most of a shift, and others are less sure. With a hole in every cell the work function is under 2 eV, so the species probably draws too many electrons.", "r²SCAN": 287.84, "RPBE": 287.69, "PBEsol": 287.63}], "agreement": {"margin": 0.1, "all methods": {"on_each_member's_sign": {"agree": 2, "disagree": 0}, "on_each_pair's_order": {"agree": 1, "disagree": 0}}, "RPBE against r²SCAN": {"on_each_member's_sign": {"agree": 2, "disagree": 0}, "on_each_pair's_order": {"agree": 1, "disagree": 0}, "mean_difference": -0.15, "mean_absolute_difference_as_percent_of_the_mean_size": 0.1, "mean_absolute_difference_in_changes_between_members_as_percent_of_their_mean_size": 0.0}, "PBEsol against r²SCAN": {"on_each_member's_sign": {"agree": 2, "disagree": 0}, "on_each_pair's_order": {"agree": 1, "disagree": 0}, "mean_difference": -0.205, "mean_absolute_difference_as_percent_of_the_mean_size": 0.1, "mean_absolute_difference_in_changes_between_members_as_percent_of_their_mean_size": 4.2}}}, {"quantity": "shift from free iPrOH's C bonded to H, O and 2 C, in eV", "methods_and_checks": ["Plane-wave PAW DFT in VASP 6.6.1, as the difference of total energies with and without a core hole, corrected on a surface for the hole's periodic images. Each functional takes the same structure, which r²SCAN+rVV10 in our DFT code relaxed, mostly from a learned potential's proposal. Each element's binding energies are tied to one measured line, so the functionals' agreement on their size shows little, and it's their changes between members that test them. The runs have a frozen core, and on our test molecules r²SCAN's 2p shifts of Al, Si, P and S were on average 6 to 7% larger than all-electron PySCF's, by up to 0.6 eV, and some metals' were off by as large a share or more. A small shift whose initial- and final-state parts nearly cancel can be off by a larger one. A member with unlike atoms of an element gives the sort that its note names. Unless the quantity names an element, that atom can be of another element from one member to the next, as the one that binds comes first. Outside metals each face has its own zero, its vacuum level, so a change of binding energy between faces includes that of their potentials, and spectra wouldn't show it as it stands. Members can differ in their site and coverage, and their own records have the known errors."], "members": [{"member": "bare TiN(100)", "note": "1s of C in iPrOH, bonded to H, O and 2 C; counted from free iPrOH's C bonded to H, O and 2 C; its own record has a doubt; its sort is unchecked against measurements. With a hole in every cell the work function is under 2 eV, so the species probably draws too many electrons.", "r²SCAN": -1.46, "RPBE": -1.61, "PBEsol": -1.52}, {"member": "bare cubic TaN(100), distorted", "note": "1s of C in iPrOH, bonded to H, O and 2 C; counted from free iPrOH's C bonded to H, O and 2 C; its own record has a doubt; its sort is unchecked against measurements. Here the slab is probably too thin or too distorted, so Ta's lines may be off by 0.8 eV, which can be most of a shift, and others are less sure. With a hole in every cell the work function is under 2 eV, so the species probably draws too many electrons.", "r²SCAN": -1.13, "RPBE": -1.29, "PBEsol": -1.19}], "agreement": {"margin": 0.1, "all methods": {"on_each_member's_sign": {"agree": 2, "disagree": 0}, "on_each_pair's_order": {"agree": 1, "disagree": 0}}, "RPBE against r²SCAN": {"on_each_member's_sign": {"agree": 2, "disagree": 0}, "on_each_pair's_order": {"agree": 1, "disagree": 0}, "mean_difference": -0.155, "mean_absolute_difference_as_percent_of_the_mean_size": 12.0, "mean_absolute_difference_in_changes_between_members_as_percent_of_their_mean_size": 3.0}, "PBEsol against r²SCAN": {"on_each_member's_sign": {"agree": 2, "disagree": 0}, "on_each_pair's_order": {"agree": 1, "disagree": 0}, "mean_difference": -0.06, "mean_absolute_difference_as_percent_of_the_mean_size": 4.6, "mean_absolute_difference_in_changes_between_members_as_percent_of_their_mean_size": 0.0}}}, {"quantity": "shift from free iPrOH's C bonded to 3 H and C, in eV", "methods_and_checks": ["Plane-wave PAW DFT in VASP 6.6.1, as the difference of total energies with and without a core hole, corrected on a surface for the hole's periodic images. Each functional takes the same structure, which r²SCAN+rVV10 in our DFT code relaxed, mostly from a learned potential's proposal. Each element's binding energies are tied to one measured line, so the functionals' agreement on their size shows little, and it's their changes between members that test them. The runs have a frozen core, and on our test molecules r²SCAN's 2p shifts of Al, Si, P and S were on average 6 to 7% larger than all-electron PySCF's, by up to 0.6 eV, and some metals' were off by as large a share or more. A small shift whose initial- and final-state parts nearly cancel can be off by a larger one. A member with unlike atoms of an element gives the sort that its note names. Unless the quantity names an element, that atom can be of another element from one member to the next, as the one that binds comes first. Outside metals each face has its own zero, its vacuum level, so a change of binding energy between faces includes that of their potentials, and spectra wouldn't show it as it stands. Members can differ in their site and coverage, and their own records have the known errors."], "members": [{"member": "bare TiN(100)", "note": "1s of C in iPrOH, bonded to 3 H and C; counted from free iPrOH's C bonded to 3 H and C; its own record has a doubt; its sort is unchecked against measurements. With a hole in every cell the work function is under 2 eV, so the species probably draws too many electrons. Of its like atoms that share a line, only the one with the hole gives the shift. They differ in the gas, so a step to another member can include a change of atom.", "r²SCAN": -1.43, "RPBE": -1.61, "PBEsol": -1.45}, {"member": "bare cubic TaN(100), distorted", "note": "1s of C in iPrOH, bonded to 3 H and C; counted from free iPrOH's C bonded to 3 H and C (the mean of 2 such atoms, at 290.64 eV in r²SCAN, which lie from 290.56 to 290.73); its own record has a doubt; its sort is unchecked against measurements. Here the slab is probably too thin or too distorted, so Ta's lines may be off by 0.8 eV, which can be most of a shift, and others are less sure. With a hole in every cell the work function is under 2 eV, so the species probably draws too many electrons.", "r²SCAN": -1.01, "RPBE": -1.2, "PBEsol": -1.08}], "agreement": {"margin": 0.1, "all methods": {"on_each_member's_sign": {"agree": 2, "disagree": 0}, "on_each_pair's_order": {"agree": 1, "disagree": 0}}, "RPBE against r²SCAN": {"on_each_member's_sign": {"agree": 2, "disagree": 0}, "on_each_pair's_order": {"agree": 1, "disagree": 0}, "mean_difference": -0.185, "mean_absolute_difference_as_percent_of_the_mean_size": 15.2, "mean_absolute_difference_in_changes_between_members_as_percent_of_their_mean_size": 2.4}, "PBEsol against r²SCAN": {"on_each_member's_sign": {"agree": 2, "disagree": 0}, "on_each_pair's_order": {"agree": 1, "disagree": 0}, "mean_difference": -0.045, "mean_absolute_difference_as_percent_of_the_mean_size": 3.7, "mean_absolute_difference_in_changes_between_members_as_percent_of_their_mean_size": 11.9}}}, {"quantity": "shift from the substrate's own line, of a surface atom that the species has changed, in eV", "methods_and_checks": ["Plane-wave PAW DFT in VASP 6.6.1, as the difference of total energies with and without a core hole, corrected on a surface for the hole's periodic images. Each functional takes the same structure, which r²SCAN+rVV10 in our DFT code relaxed, mostly from a learned potential's proposal. Each element's binding energies are tied to one measured line, so the functionals' agreement on their size shows little, and it's their changes between members that test them. The runs have a frozen core, and on our test molecules r²SCAN's 2p shifts of Al, Si, P and S were on average 6 to 7% larger than all-electron PySCF's, by up to 0.6 eV, and some metals' were off by as large a share or more. A small shift whose initial- and final-state parts nearly cancel can be off by a larger one. A member with unlike atoms of an element gives the sort that its note names. Unless the quantity names an element, that atom can be of another element from one member to the next, as the one that binds comes first. Outside metals each face has its own zero, its vacuum level, so a change of binding energy between faces includes that of their potentials, and spectra wouldn't show it as it stands. Members can differ in their site and coverage, and their own records have the known errors."], "members": [{"member": "bare TiN(100)", "note": "2p3/2 of surface Ti bonded to 5 N, and to O of the species; its sort is unchecked against measurements", "r²SCAN": 0.17, "RPBE": 0.13, "PBEsol": 0.13}, {"member": "bare cubic TaN(100), distorted", "note": "4f7/2 of surface Ta bonded to 5 N, and to O of the species; its own record has a doubt; its sort is unchecked against measurements. Here the slab is probably too thin or too distorted, so Ta's lines may be off by 0.8 eV, which can be most of a shift, and others are less sure.", "r²SCAN": -0.08, "RPBE": -0.11, "PBEsol": -0.12}], "agreement": {"margin": 0.1, "all methods": {"on_each_member's_sign": {"agree": 1, "disagree": 0, "too_close_to_tell": 1}, "on_each_pair's_order": {"agree": 1, "disagree": 0}}, "RPBE against r²SCAN": {"on_each_member's_sign": {"agree": 1, "disagree": 0, "too_close_to_tell": 1}, "on_each_pair's_order": {"agree": 1, "disagree": 0}, "mean_difference": -0.035, "mean_absolute_difference_as_percent_of_the_mean_size": 28.0, "mean_absolute_difference_in_changes_between_members_as_percent_of_their_mean_size": 4.0}, "PBEsol against r²SCAN": {"on_each_member's_sign": {"agree": 1, "disagree": 0, "too_close_to_tell": 1}, "on_each_pair's_order": {"agree": 1, "disagree": 0}, "mean_difference": -0.04, "mean_absolute_difference_as_percent_of_the_mean_size": 32.0, "mean_absolute_difference_in_changes_between_members_as_percent_of_their_mean_size": 0.0}}}]}